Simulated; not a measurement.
{"formula": "Cs2RbHg3F12", "space_group": "C2", "property": "altermagnetism and spin splitting", "method": {"name": "r²SCAN", "program": "dft", "known_error": "Its classing of a given order agreed with a second analysis for all 137 antiferromagnets in our tests, so it is as sure as the calculated order and structure."}, "notes": ["These values belong to the calculated collinear order, which may well not be the real one, and another order would have others.", "The values leave out spin–orbit coupling.", "The remaining notes are on the crystal's structure and ground state.", "The crystal's structure is within 0.1 Å of space group C2/m.", "r²SCAN can choose the wrong magnetic order, or give one to a crystal that really has none."], "caution": "The crystal's structure or ground state is in some doubt; see the notes after the results.", "values": {"is_altermagnet": false, "largest_spin_moment_within_a_sphere_μB": 0.29}, "structure": {"cell": {"a": 13.65, "b": 8.131, "c": 7.38, "beta": 120.68}, "sites": [["Cs", "4c", 0.1211, 0, 0.3853], ["Rb", "2a", 0, 0.4988, 0], ["Hg", "2b", 0, 0.4976, 0.5], ["Hg", "4c", 0.2498, 0.2495, 0.9994], ["F", "4c", 0.0632, 0.2969, 0.7455], ["F", "4c", 0.0637, 0.6979, 0.7457], ["F", "4c", 0.1407, 0.4967, 0.4776], ["F", "4c", 0.1789, 0.9989, 0.9719], ["F", "4c", 0.2046, 0.3014, 0.2142], ["F", "4c", 0.2047, 0.6977, 0.2147]], "relaxed_in": "r²SCAN", "starting_structure": "a calculated one from the Alexandria database"}, "ground_state": {"method": "r²SCAN", "program": "dft", "energy_above_hull_meV_per_atom": 23, "magnetic_order": "antiferromagnetic"}, "notes_on_the_results": {"notes": ["In the calculated order, spins are opposed in all of the Hg1–Hg2 pairs at 4.06 Å and in all of the Hg2–Hg2 pairs at 4.07 Å. An element's sites are numbered as they come in the structure. The real crystal's pattern can be another.", "It isn't an altermagnet, since a translation takes one spin's atoms to the other's, which makes the two spins' bands the same at every k-point. None of the orders that were searched is one.", "The remaining notes are on the crystal's structure and ground state.", "The crystal's relaxation began in space group R-3m with 18 atoms in the primitive cell, and didn't keep that symmetry.", "The ground state's band edges weren't searched for again with spin–orbit coupling, so its gap with that may be too wide.", "In r²SCAN, a gap as narrow as this crystal's is often half the real one, or less."]}}